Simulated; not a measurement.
{"formula": "LaPt5", "space_group": "P6/mmm", "property": "relaxed structure and formation energy", "method": {"name": "r²SCAN", "program": "our DFT code", "known_error": "On alloys and other crystals with few anions or none in our tests, it missed measured formation enthalpies by 0.05 eV per atom and volumes by 1.5% on average."}, "notes": ["A learned potential took the relaxation's first steps, and DFT finished it. No distortion of lower symmetry was looked for, except any that an order of spins or orbitals brings, so the crystal may be unstable against one.", "The values with spin–orbit coupling rest on a further run, with no atom moved. All the others leave it out. In our tests on six compounds, our DFT code and VASP differed by 0.01 eV per atom on average in the coupling's effect on the formation energy.", "The hull is built from a list of measured and predicted phases of these elements, in the same method. Most of those were relaxed by a learned potential and then loosely by DFT, which in a few left the potential's cell as it was.", "In our tests the cohesive energies of 22 transition metals missed by 0.4 eV per atom on average, and a compound carries its elements' errors in proportion.", "The states at the Fermi level are averaged over about 0.1 eV.", "A label such as Pt1 counts that element's sites, in the structure's order.", "The formation energy is relative to double hcp La and fcc Pt.", "Our list of phases has no other structure of this formula, so none was compared."], "values": {"formation_energy_eV_per_atom": -0.83, "energy_above_hull_meV_per_atom": 0, "cohesive_energy_eV_per_atom": 6.22, "band_gap_eV": 0.0, "states_at_fermi_level_per_eV_per_atom": 0.65, "unenhanced_sommerfeld_coefficient_mJ_per_K2_per_mol_of_atoms": 1.54, "density_g_per_cm3": 16.52, "volume_Å3_per_atom": 18.67, "magnetic_order": "none", "formation_energy_with_spin_orbit_eV_per_atom": -0.802, "band_gap_with_spin_orbit_eV": 0.0, "states_at_fermi_level_with_spin_orbit_per_eV_per_atom": 0.68, "dimensions_of_bonding": 3, "is_polar": false, "nearest_neighbours_Å": {"Pt–Pt": 2.7, "La–Pt": 3.13}, "neighbours": {"La": "18 Pt (6 at 3.13 and 12 at 3.49 Å)", "Pt1": "9 Pt (6 at 2.70 and 3 at 3.13 Å) and 3 La at 3.13 Å", "Pt2": "8 Pt (4 at 2.70 and 4 at 2.71 Å) and 4 La at 3.49 Å [icosahedron]"}, "lowest_mixture_of_other_formulas": [{"formula": "La2Pt7", "space_group": "R-3m", "share_of_atoms": 0.75, "formation_energy_eV_per_atom": -0.962, "structure_is_by_analogy": true}, {"formula": "Pt", "share_of_atoms": 0.25}], "energy_above_that_mixture_meV_per_atom": -109}, "measured": ["Measured at an unlisted temperature: a = 5.393 Å and c = 4.388 Å (Weisman et al., Physical Review B 11, 82, 1975; COD 1523073). The relaxed volume is 1.4% larger.", "Measured: Sommerfeld coefficient 2.33 mJ/(K²·mol of atoms) (CaCu5 type, polycrystal, low-temperature calorimetry).", "Measured: band gap 0 eV (CaCu5 type, a metal, no gap).", "Measured: volume 18.42 Å³/atom (diffraction)."], "structure": {"cell": {"a": 5.419, "c": 4.405}, "sites": [["La", "1a", 0, 0, 0], ["Pt", "2c", "1/3", "2/3", 0], ["Pt", "3g", 0.5, 0, 0.5]], "relaxed_in": "r²SCAN", "before_relaxation": {"source": "a measured one from the Crystallography Open Database", "space_group": "P6/mmm", "cell": {"a": 5.393, "c": 4.388}, "sites": [["La", "1a", 0, 0, 0], ["Pt", "2c", "1/3", "2/3", 0], ["Pt", "3g", 0.5, 0, 0.5]]}}, "notes_on_the_results": {"notes": ["The relaxed crystal is itself among the listed phases, one from the Materials Project, and the Materials Project or the COD lists a sample in its space group.", "No lower state came from starting with parallel spins."]}, "run_times": {"relaxation_and_ground_state": ["Our DFT code, r²SCAN single point, 5 runs (6 atoms): from 7 s (392 k-points, light settings) to 18 s (392 k-points, spin-polarised, light settings) on 4 vCPUs, summing to 58 s.", "Our DFT code, r²SCAN relaxation (6 atoms, 441 k-points, 4 steps): 28 s on 4 vCPUs (Intel Xeon).", "Our DFT code, r²SCAN single point with band energies (6 atoms, 576 k-points, bands at 166 k-points): 21 s on 4 vCPUs (Intel Xeon).", "Our DFT code, r²SCAN single point with density of states (6 atoms, 189 k-points, 1,512-point k-mesh for the density of states): 13 s on 4 vCPUs (Intel Xeon).", "Our DFT code, r²SCAN+SOC single point with density of states (6 atoms, 189 k-points, 1,512-point k-mesh for the density of states): 34 s on 16 vCPUs (AMD EPYC).", "Together these used 17 vCPU-minutes."]}}